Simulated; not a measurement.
{"formula": "HfTi2Ni4As4", "space_group": "Pm", "property": "Bader charges", "method": {"name": "r²SCAN, with Bader's analysis of the density", "program": "our DFT code", "known_error": "In our tests on over 100 crystals, our DFT code's and VASP's mean charges of an element differed by 0.01 e in the median, and by about 0.3 e at most, in perchlorates, where our DFT code's match a calculation with all the electrons."}, "notes": ["Sites are numbered by element in the order of the structure's list, and are given only where an element's atoms differ by 0.05 e or more.", "A Bader charge is not an oxidation state: in a salt it's usually smaller, and in an alloy it also counts how the atoms share the space.", "Our own script averages the atoms' charges, and gives any maximum of the density on a bond between two like atoms of a non-metal or metalloid to those atoms.", "Electrons between the atoms, as in an electride, count as an atom's unless the density has a maximum there.", "The values leave out spin–orbit coupling."], "values": {"mean_charges_e": {"Hf": 1.67, "Ti": 1.44, "Ni": -0.18, "As": -0.96}, "charges_of_unlike_sites_e": {"Ti1": 1.41, "Ti2": 1.47, "Ni1": -0.18, "Ni2": -0.09, "Ni3": -0.21, "Ni4": -0.24, "As1": -0.85, "As2": -0.78, "As3": -1.02, "As4": -1.18}, "mean_basin_volumes_Å3": {"Hf": 13.2, "Ti": 10.3, "Ni": 12.7, "As": 20.1}}, "structure": {"cell": {"a": 6.29, "b": 3.713, "c": 7.057, "beta": 90.11}, "sites": [["Hf", "1a", 0, 0, 0], ["Ti", "1a", 0.4915, 0, 0.1408], ["Ti", "1b", 0.5455, 0.5, 0.5109], ["Ni", "1a", 0.4069, 0, 0.7626], ["Ni", "1a", 0.8867, 0, 0.3773], ["Ni", "1b", 0.1713, 0.5, 0.2652], ["Ni", "1b", 0.662, 0.5, 0.882], ["As", "1a", 0.2604, 0, 0.4536], ["As", "1a", 0.782, 0, 0.69], ["As", "1b", 0.288, 0.5, 0.9329], ["As", "1b", 0.7769, 0.5, 0.204]], "relaxed_in": "r²SCAN", "starting_structure": "a calculated one from the Open Quantum Materials Database"}, "ground_state": {"method": "r²SCAN", "program": "our DFT code", "energy_above_hull_meV_per_atom": 20, "magnetic_order": "none"}, "repeats": [{"of": "Bader's analysis", "report": ["The program critic2 divided VASP's r²SCAN density of our DFT code's structure among the atoms by Bader's method.", "Bader charges, in e, as each element's mean: Hf +1.63, Ti +1.41, Ni −0.18 and As −0.94.", "Where an element's atoms differ, their charges by site are: Ti1 +1.38, Ti2 +1.44, Ni1 −0.18, Ni2 −0.09, Ni3 −0.21, Ni4 −0.23, As1 −0.84, As2 −0.77, As3 −1.00 and As4 −1.15."]}], "notes_on_the_results": {"notes": ["The remaining notes are on the crystal's structure and ground state.", "The crystal lies 20 meV per atom above another structure of this formula, one from OQMD in space group Pm too but with its atoms arranged differently."]}, "run_times": {"this_property": ["Our DFT code, r²SCAN single point with Bader charges (11 atoms, 512 k-points): 37 s on 16 vCPUs (AMD EPYC)."]}}